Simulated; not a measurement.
{"formula": "Mn2Pd8Te", "space_group": "C2/m", "property": "plasma frequency and Fermi velocity", "method": {"name": "r²SCAN", "program": "The DFT code and BoltzTraP2 26.3.1", "known_error": "In our tests on 28 metals, its plasma frequencies missed the measured ones by 13% in the median and were mostly too high, most of all in the magnets Fe and FeSn, at 1.7 and 2.6 times the measured."}, "notes": ["BoltzTraP2 interpolated the bands from 3450 irreducible k-points. The sums over the Fermi surface are at 300 K, without spin–orbit coupling. The plasma frequency is Drude's, unscreened. All electrons are taken to have one mean free path λ, which isn't calculated. Correlations that make electrons heavier are left out.", "These are the figures of the magnetic order that is given, and can change much with that order.", "The remaining notes are on the crystal's structure and ground state.", "r²SCAN can give a metal moments that are too large, or that the real one lacks, and can choose the wrong order."], "structure": {"cell": {"a": 14.127, "b": 4.084, "c": 6.108, "beta": 103.78}, "sites": [["Mn", "4i", 0.2778, 0, 0.3517], ["Pd", "4i", 0.0965, 0, 0.4608], ["Pd", "4i", 0.1788, 0, 0.9178], ["Pd", "4i", 0.3473, 0, 0.7893], ["Pd", "4i", 0.4569, 0, 0.2679], ["Te", "2a", 0, 0, 0]], "relaxed_in": "r²SCAN", "starting_structure": "a calculated one from the Alexandria database"}, "values": {"plasma_frequency_eV": 3.1, "rms_fermi_velocity_1e5_m_per_s": 3.6, "resistivity_times_mean_free_path_1e-16_ohm_m2": 20.4, "lowest_plasma_frequency_eV": 2.9, "highest_plasma_frequency_eV": 3.26, "resistivity_times_mean_free_path_along_best_axis_1e-16_ohm_m2": 19.0, "resistivity_times_mean_free_path_along_worst_axis_1e-16_ohm_m2": 23.1}, "ground_state": {"method": "r²SCAN", "program": "dft", "energy_above_hull_meV_per_atom": 39, "magnetic_order": "antiferromagnetic"}, "notes_on_the_results": {"notes": ["The plasma frequency is 3.26 eV at 3° from c, 3.14 along b and 2.90 at 3° from the normal to the bc plane, with a root mean square of 3.10. On their own k-mesh, these sums have 0.44 states per eV and atom at the Fermi level.", "The resistivity times λ is 19.0 × 10⁻¹⁶ Ω m² along b, 19.5 at 3° from c and 23.1 at 3° from the normal to the bc plane, with a harmonic mean of 20.4."]}, "run_times": {"this_property": ["r²SCAN single point with band energies, 33 runs (22 atoms, 252 k-points, spin-polarised): from 42 s (bands at 72 k-points) to 3.4 min (bands at 230 k-points) on 16 vCPUs, summing to 61 min.", "BoltzTraP2, band interpolation and Boltzmann transport, 4 runs (22 atoms, 20 bands): from 4 s (72 irreducible k-points) to 16 s (1,258 irreducible k-points) on 4 vCPUs (AMD EPYC), summing to 33 s.", "BoltzTraP2, band interpolation and Boltzmann transport (22 atoms, 20 bands, 3,450 irreducible k-points): 36 s on 32 vCPUs (AMD EPYC).", "Together these used 17 vCPU-hours."]}}